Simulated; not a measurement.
{"formula": "CrPd14Au", "space_group": "P4/mmm", "property": "Mössbauer parameters", "of": {"nucleus": "197Au"}, "method": {"name": "r²SCAN", "program": "dft", "known_error": "Those of linear gold(I) were 11 to 38% too small, and those of square-planar gold(III) up to 1.9 mm/s off, most of all where the measured one is near zero. These runs use the DFT code's usual PAW data, as the ground state did."}, "notes": ["The hyperfine field rests on the calculated magnetic order, leaves out its orbital and dipolar parts, which can be as large, and isn't given as a value. It has hardly been tested at this nucleus, and may be several times off.", "Spin–orbit coupling is left out, which can move the gradients at and beside Au. In our tests it moved some heavy elements' by next to nothing, and Bi's in Bi₂Se₃ by over half.", "The gradients are those of the magnetic state, whose order, uneven filling of the orbitals or slight distortion can give a site a gradient or an asymmetry that the structure's symmetry forbids.", "The remaining notes are on the crystal's structure and ground state.", "r²SCAN puts the magnetic metals Cr, Fe and Co too low in energy beside many of their compounds, so one that has been made can seem unstable, most of all where that element is among its competing phases.", "r²SCAN can give a metal moments that are too large, or that the real one lacks, and can choose the wrong order."], "values": {"sites": {"Au": {"isomer_shift_mm_per_s": null, "quadrupole_splitting_mm_per_s": 0.27, "Vzz_1e21_V_per_m2": 2.51, "asymmetry": 0, "Vzz_axis": "along c", "contact_hyperfine_field_T": null}}}, "structure": {"cell": {"a": 5.557, "c": 7.796}, "sites": [["Cr", "1a", 0, 0, 0], ["Pd", "1b", 0, 0, 0.5], ["Pd", "1d", 0.5, 0.5, 0.5], ["Pd", "2e", 0, 0.5, 0.5], ["Pd", "2f", 0, 0.5, 0], ["Pd", "8r", 0.2468, 0.2468, 0.2493], ["Au", "1c", 0.5, 0.5, 0]], "relaxed_in": "r²SCAN", "starting_structure": "a calculated one from the Alexandria database"}, "ground_state": {"method": "r²SCAN", "program": "dft", "energy_above_hull_meV_per_atom": 7, "magnetic_order": "ferrimagnetic"}, "notes_on_the_results": {"notes": ["The parameters are for atoms at rest. Velocities are for the γ ray of 77.3 keV. The splitting has the sign of eQVzz, for the ground level's tabulated quadrupole moment Q of +547 mb (Stone, IAEA, INDC(NDS)-0833, 2021).", "At Au the isomer shift comes out as +1.34 mm/s.", "At Au the calculation gives a contact hyperfine field of size 2.8 T.", "By Löwdin's projections in the DFT code, Au's d orbitals hold 9.69 electrons, and dxy + dx²−y² − (dxz + dyz)/2 − dz² is 0.00, with z along the axis of Vzz. These counts move charge from anions to cations, so they compare only between sites with like neighbours, and to about 0.03 electron. A positive imbalance makes Vzz more positive, but uneven p orbitals, which aren't counted, often outweigh it.", "The isomer shift is against a source in Pt, from the density at the nucleus by a straight line that is fitted to the measured shifts of 12 sites. It misses those by nearly a fifth of their range, so the shift isn't given as a value."]}, "run_times": {"this_property": ["r²SCAN single point with electric field gradients (16 atoms, 768 k-points, spin-polarised): 75 s on 16 vCPUs (Intel Xeon).", "r²SCAN single point with electric field gradients on a coarser k-mesh as a check (16 atoms, 392 k-points, spin-polarised): 2.5 min on 4 vCPUs (Intel Xeon).", "r²SCAN single point (16 atoms, 1,152 k-points, spin-polarised): 3.7 min on 16 vCPUs (Intel Xeon).", "Together these used 89 vCPU-minutes."]}}